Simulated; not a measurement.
{"formula": "Pd3Tl2S2", "space_group": "R-3m", "property": "phonon spectrum", "method": {"name": "harmonic phonons by finite displacements in r²SCAN", "program": "The DFT code for the forces and phonopy 4.13 for the interpolation, with our own scripts for the force constants and sums", "known_error": "In our tests on crystals that r²SCAN makes metals without moments, the entropy at 298 K was typically 2% from the measured one and at worst 13% too low (13 crystals), the highest optical frequency at Γ, without any longitudinal shift, typically 4% and at worst 14% (14), and the zone's boundary wasn't tested."}, "notes": ["The force constants are from frozen waves at 4 distinct wavevectors, on a superlattice that is at least 11 Å across.", "The electrons are smeared by 0.15 eV, which weakens any anomaly that comes from the Fermi surface.", "The sums over the modes are given whether or not the crystal survives to each temperature, and leave out anharmonicity, thermal expansion and the electrons' part.", "The k-points can move a metal's low modes far: in our tests a denser mesh raised one by half in one metal, and made a large imaginary one real in another.", "An instability that the Fermi surface causes between the calculated wavevectors could be missed, as could a weak one to a uniform strain.", "The Debye temperature is that of a Debye spectrum with the same mean frequency, and can lie far from the usual one, which rests on the sound waves.", "The dispersion's lines are in the reciprocal axes of the conventional cell, and run from Γ up to the wave that doubles the primitive cell. A point with * is interpolated, which is least sure for the lowest branches, and can make a real mode imaginary.", "Wavevectors q are in the reciprocal axes of the conventional cell.", "The vibrations are calculated without spin–orbit coupling, which can shift them with such heavy atoms."], "structure": {"cell": {"a": 5.887, "c": 14.14}, "sites": [["Pd", "9d", 0.5, 0, 0.5], ["Tl", "3a", 0, 0, 0], ["Tl", "3b", 0, 0, 0.5], ["S", "6c", 0, 0, 0.2802]], "relaxed_in": "r²SCAN", "starting_structure": "a calculated one from the Materials Project"}, "values": {"has_imaginary_modes": false, "highest_frequency_cm-1": 342, "optical_frequencies_at_gamma_cm-1": [48, 52, 52, 69, 85, 85, 98, 98, 115, 147, 147, 185, 252, 252, 282, 282, 313, 342], "frequencies_at_zone_boundary_cm-1": {"q = (0, 1/2, 1)": [34, 45, 53, 56, 60, 63, 70, 71, 82, 88, 96, 98, 117, 130, 153, 256, 273, 277, 279, 328, 328], "q = (1/2, 0, 1/2)": [37, 38, 43, 57, 63, 66, 71, 77, 86, 88, 101, 112, 116, 117, 159, 257, 270, 275, 288, 334, 334], "q = (0, 0, 3/2)": [39, 39, 45, 49, 49, 65, 71, 76, 76, 90, 90, 100, 150, 150, 175, 249, 249, 288, 288, 322, 329]}, "dispersion_cm-1": {"(ζ, 0, 0)": {"ζ = 0": [0, 0, 0, 48, 52, 52, 69, 85, 85, 98, 98, 115, 147, 147, 185, 252, 252, 282, 282, 313, 342], "ζ = 3/8*": [31, 32, 45, 56, 58, 65, 68, 79, 86, 93, 96, 106, 124, 127, 162, 256, 266, 279, 284, 326, 339], "ζ = 3/4*": [36, 37, 48, 50, 55, 64, 70, 77, 82, 85, 90, 110, 135, 138, 166, 253, 260, 281, 287, 325, 332], "ζ = 9/8*": [34, 34, 46, 51, 51, 59, 70, 80, 83, 88, 88, 107, 146, 147, 174, 251, 252, 285, 287, 322, 330], "ζ = 3/2": [34, 45, 53, 56, 60, 63, 70, 71, 82, 88, 96, 98, 117, 130, 153, 256, 273, 277, 279, 328, 328]}, "(ζ, ζ, 0)": {"ζ = 0": [0, 0, 0, 48, 52, 52, 69, 85, 85, 98, 98, 115, 147, 147, 185, 252, 252, 282, 282, 313, 342], "ζ = 1/6*": [23, 28, 46, 50, 57, 59, 68, 82, 86, 94, 96, 110, 131, 134, 168, 256, 262, 280, 283, 322, 341], "ζ = 1/4*": [32, 34, 49, 53, 62, 63, 75, 76, 84, 91, 102, 102, 117, 127, 155, 258, 268, 278, 284, 327, 338], "ζ = 1/3*": [35, 41, 47, 57, 58, 66, 72, 75, 88, 92, 97, 103, 107, 136, 143, 259, 272, 275, 283, 330, 333], "ζ = 1/2": [34, 45, 53, 56, 60, 63, 70, 71, 82, 88, 96, 98, 117, 130, 153, 256, 273, 277, 279, 328, 328]}, "(0, 0, ζ)": {"ζ = 0": [0, 0, 0, 48, 52, 52, 69, 85, 85, 98, 98, 115, 147, 147, 185, 252, 252, 282, 282, 313, 342], "ζ = 3/8*": [14, 14, 24, 48, 52, 52, 69, 86, 86, 95, 95, 114, 148, 148, 184, 251, 251, 283, 283, 315, 340], "ζ = 3/4*": [26, 26, 42, 50, 51, 51, 70, 87, 87, 89, 89, 111, 149, 149, 181, 250, 250, 285, 285, 318, 334], "ζ = 9/8*": [35, 35, 46, 50, 50, 59, 70, 79, 79, 89, 89, 104, 150, 150, 177, 249, 249, 287, 287, 322, 329], "ζ = 3/2": [39, 39, 45, 49, 49, 65, 71, 76, 76, 90, 90, 100, 150, 150, 175, 249, 249, 288, 288, 322, 329]}}, "density_of_states": {"bin_width_cm-1": 20, "percent_of_modes": [0, 8, 15, 16, 14, 7, 6, 4, 2, 0, 0, 0, 6, 7, 6, 0, 9, 0]}, "mean_frequency_cm-1": 142, "mean_frequency_by_element_cm-1": {"Pd": 117, "Tl": 63, "S": 257}, "debye_temperature_of_the_mean_frequency_K": 272, "widest_gap_cm-1": 64, "branch_groups": [{"branches": 15, "range_cm-1": [0, 185], "kinetic_energy_percent": {"Pd": 53, "Tl": 40}}, {"branches": 4, "range_cm-1": [249, 288], "kinetic_energy_percent": {"S": 82, "Pd": 18}}, {"branches": 2, "range_cm-1": [313, 342], "kinetic_energy_percent": {"S": 87, "Pd": 13}}], "zero_point_energy_meV_per_atom": 26.3, "vibrational_free_energy_meV_per_atom": {"50 K": 25, "100 K": 18, "200 K": -9, "298 K": -47, "600 K": -207, "1000 K": -478}, "vibrational_entropy_J_per_K_mol_atoms": {"50 K": 8.3, "100 K": 18.5, "200 K": 32.5, "298 K": 41.6, "600 K": 58.6, "1000 K": 71.2}, "isochoric_heat_capacity_J_per_K_mol_atoms": {"50 K": 11.6, "100 K": 17.7, "200 K": 22.2, "298 K": 23.6, "600 K": 24.6, "1000 K": 24.8}, "isochoric_specific_heat_at_298_K_J_per_g_K": 0.209, "mean_on_site_force_constant_N_per_m": {"Pd": 116, "Tl": 58, "S": 137}, "rms_displacement_along_one_axis_at_298_K_Å": {"Pd": 0.112, "Tl": 0.124, "S": 0.11}, "rms_displacement_along_one_axis_at_0_K_Å": {"Pd": 0.043, "Tl": 0.04, "S": 0.052}, "rms_displacement_by_axis_at_298_K_Å": {"Pd": {"c": 0.117, "perpendicular to c": 0.109}, "Tl": {"c": 0.125, "perpendicular to c": 0.124}, "S": {"c": 0.093, "perpendicular to c": 0.117}}}, "ground_state": {"method": "r²SCAN", "program": "dft", "energy_above_hull_meV_per_atom": 0, "magnetic_order": "none"}, "notes_on_the_results": {"notes": ["The zone's boundary is listed only where a wave doubles the cell. The softest mode there has 98% of its kinetic energy on Tl. Tl moves furthest."]}, "run_times": {"this_property": ["r²SCAN single point (7 atoms, 784 k-points): 23 s on 4 vCPUs (Intel Xeon).", "r²SCAN single point, 29 runs: from 12 s (7 atoms, 784 k-points) to 2.1 min (14 atoms, 392 k-points) on 16 vCPUs, summing to 29 min.", "phonopy, phonon spectrum and thermal properties from given force constants (7 atoms): 2 s on 4 vCPUs (AMD EPYC).", "phonopy, phonon density of states from given force constants (7 atoms): 1 s on 4 vCPUs (AMD EPYC).", "phonopy, phonon dispersion from given force constants (7 atoms): 1 s on 4 vCPUs (AMD EPYC).", "Together these used 7.7 vCPU-hours."]}}